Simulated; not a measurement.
{"formula": "RhIrCu", "space_group": "P4/nmm", "property": "Mössbauer parameters", "of": {"nucleus": "193Ir"}, "method": {"name": "r²SCAN", "program": "dft", "known_error": "These runs use's own PAW data, which differ from the ground state's."}, "notes": ["Spin–orbit coupling is left out, which can move the gradients at and beside Ir. In our tests it moved some heavy elements' by next to nothing, and Bi's in Bi₂Se₃ by over half.", "The line was fitted to shifts from −2.26 to +0.26 mm/s, so one outside that range may be further off."], "structure": {"origin_choice": 2, "cell": {"a": 2.709, "c": 10.774}, "sites": [["Rh", "2c", 0.25, 0.25, 0.2378], ["Ir", "2c", 0.25, 0.25, 0.5887], ["Cu", "2c", 0.25, 0.25, 0.9273]], "relaxed_in": "r²SCAN", "starting_structure": "a calculated one from the Alexandria database"}, "values": {"sites": {"Ir": {"isomer_shift_mm_per_s": 0.37, "quadrupole_splitting_mm_per_s": -0.17, "Vzz_1e21_V_per_m2": -1.11, "asymmetry": 0, "Vzz_axis": "along c"}}}, "ground_state": {"method": "r²SCAN", "program": "dft", "energy_above_hull_meV_per_atom": 20, "magnetic_order": "none"}, "notes_on_the_results": {"notes": ["The parameters are for atoms at rest. Velocities are for the γ ray of 73 keV. The splitting has the sign of eQVzz, for the ground level's tabulated quadrupole moment Q of +751 mb (Stone, IAEA, INDC(NDS)-0833, 2021).", "At Ir, a coarser mesh of k-points changes the quadrupole splitting by 0.01 mm/s.", "By Löwdin's projections in the DFT code, Ir's d orbitals hold 7.82 electrons, and dxy + dx²−y² − (dxz + dyz)/2 − dz² is 0.00, with z along the axis of Vzz. These counts move charge from anions to cations, so they compare only between sites with like neighbours, and to about 0.03 electron. A positive imbalance makes Vzz more positive, but uneven p orbitals, which aren't counted, often outweigh it.", "The isomer shift is against Ir metal, from the density at the nucleus by a straight line that is fitted to the measured shifts of 7 sites. So few sites make the known error itself unsure, and five of them are complex ions, which we calculated in salts of our own choice."]}, "run_times": {"this_property": ["r²SCAN single point with electric field gradients (6 atoms, 4,840 k-points): 60 s on 4 vCPUs (Intel Xeon).", "r²SCAN single point with electric field gradients on a coarser k-mesh as a check (6 atoms, 2,312 k-points): 16 s on 4 vCPUs (Intel Xeon).", "r²SCAN single point (6 atoms, 1,176 k-points): 21 s on 4 vCPUs (AMD EPYC).", "Together these used 6.5 vCPU-minutes."]}}